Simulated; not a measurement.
{"reaction": "InH2(NH2) → InH(NH2) + H", "what": "Loss of H from amidodihydridoindium as a radical, in the gas", "ligands": {"NH2": "amido"}, "about": "Each species is calculated as one uncharged molecule in vacuum, in its lowest form found, whatever its form in a real solid, liquid or vapour. Molecules are chosen to fill series, and some have never been made.", "series": ["Loss of H from MH2(NH2) as a radical, in the gas", "Loss of X from In(NH2)X2 as a radical, in the gas", "Loss of H from InH2Z as a radical, in the gas"], "method": {"program": "The DFT code, in Gaussian basis sets, with all electrons and scalar relativity (X2C).", "structures": "Shapes, conformers and spins were searched with the learned potential OrbMol-v2. The lowest few of each spin were then relaxed in PBE0-D3(BJ), which also gave the harmonic vibrations. That used x2c-TZVPPall on C and H, and the energies' basis on other atoms.", "energies": "Single points on those structures, each with a search for lower electronic states, in x2c-TZVPPall (quadruple zeta from K on) with added diffuse functions, and with no counterpoise correction. Open shells are unrestricted, and so is a singlet where that lowers it. Each species has the spin that is lowest in ωB97M-V, which is the main method. ωB97M(2) is a double hybrid.", "CCSD(T)": "On restricted Hartree–Fock orbitals, in x2c-TZVPPall, plus MP2's change on going to x2c-QZVPPall with added diffuse functions. Hf to Hg instead have cc-pwCVTZ-PP and cc-pwCVQZ-PP, with core potentials. The valence is correlated, with any shells just under it, and the rest is frozen. It isn't extrapolated to a complete basis.", "thermal_terms": "An ideal gas at 1 bar, of rigid rotors with PBE0-D3(BJ)'s unscaled harmonic vibrations. The entropy of modes under about 100 cm⁻¹ is damped by Grimme's formula. Only one conformer counts, so entropies and free energies of floppy molecules are rough. All the methods share these terms, and the spin–orbit shift.", "charges_and_bond_orders": "Intrinsic charges and spin populations come from the DFT code's own form of intrinsic atomic orbitals, and bond orders are Wiberg–Mayer indices in similar orbitals.", "spin_orbit_coupling": "Its shift is that of self-consistent two-component PBE0, in a triple-zeta basis with spin–orbit core potentials on heavy atoms. A light degenerate radical has its first-order lowering instead, and a free F, Cl or Br atom has its hydride's shift plus that lowering (an atom's from the DFT code's built-in PBE atom)."}, "check_against_measurements": "This reaction counts as unchecked, as the check had too few cases like it. On 36 measured main-group bond enthalpies (nearly all to H, halogens or alkyls, and none of them to Ga or In), ωB97M-V is off by a mean of 10 kJ/mol (3.1%), and passes the marks that were set beforehand.", "check_of_the_search": "Of 139 random reactions that were searched again, with 2.5 times the effort and other random starts, 0 of 263 species and 2 of 32 saddles came out over 4 kJ/mol lower. The largest fall in a barrier was 41 kJ/mol (13%). The reaction enthalpies moved by a mean of 0.1 kJ/mol (0.04%). That leaves out 1 whose repeat hadn't ended.", "products_less_reactants": {"enthalpy_at_298_K_kJ_per_mol": {"ωB97M-V": 306.7, "PBE0-D3(BJ)": 290.5, "r²SCAN-D4": 290.8, "ωB97M(2)": 303.7, "CCSD(T)": 304.0}, "agreement": "The 5 values agree on its sign. They span 16 kJ/mol, or 5% of ωB97M-V's.", "its_parts_kJ_per_mol": {"ωB97M-V electronic energy": 321.2, "spin–orbit shift": 0.1, "PBE0-D3(BJ) zero-point energy": -19.4, "heating to 298 K": 4.9}, "PBE0-D3(BJ)_entropy_at_298_K_J_per_mol_K": 116, "ωB97M-V_Gibbs_energy_at_1_bar_kJ_per_mol": {"298 K": 272, "500 K": 248, "700 K": 223}, "D3(BJ)_dispersion's_part_of_PBE0's_value_kJ_per_mol": 0.8}, "the_broken_bond_in_PBE0-D3(BJ)": {"ligand": "H", "distances_Å": {"In–H": 1.713}, "bond_order": 0.93, "relaxed_force_constant_N_per_m": 196, "ligand's_intrinsic_charge_e": -0.18, "ligand's_Bader_charge_e": -0.35, "electronic_energy_to_part_the_unrelaxed_fragments_kJ_per_mol": 306, "their_relaxation_afterwards_kJ_per_mol": {"the rest": -2, "the ligand": 0}}, "ceilings_on_the_rate": {"method": "A rough ceiling, as no path was searched: the equilibrium constant, times the rate at which the two products would rejoin if every collision of hard spheres 5 Å across did so, and at most kT/h. A barrier to rejoining, a change of spin or the need to line up makes the real rate lower, perhaps by powers of ten. It's the forward rate alone, in the high-pressure limit, so a small molecule at a reactor's pressure can be far slower, and a surface far faster. The rates aren't checked against measurements, and an error of 10 kJ/mol changes one 8-fold at 300 °C. The methods share their entropies, whose error can be tenfold too, and isn't in the spread.", "200 °C": {"log10_of_the_rate_per_s": {"ωB97M-V": -17.2, "PBE0-D3(BJ)": -15.4, "r²SCAN-D4": -15.4, "ωB97M(2)": -16.8, "CCSD(T)": -16.9}, "spread_across_methods_in_powers_of_ten": 1.8, "in_ωB97M-V": {"set_by": "the products' parting", "ΔH_kJ_per_mol": 308, "log10_of_the_prefactor_of_exp(−ΔH/RT)_per_s": 16.9}}, "300 °C": {"log10_of_the_rate_per_s": {"ωB97M-V": -11.2, "PBE0-D3(BJ)": -9.8, "r²SCAN-D4": -9.8, "ωB97M(2)": -11.0, "CCSD(T)": -11.0}, "spread_across_methods_in_powers_of_ten": 1.5, "in_ωB97M-V": {"set_by": "the products' parting", "ΔH_kJ_per_mol": 309, "log10_of_the_prefactor_of_exp(−ΔH/RT)_per_s": 16.9}}, "400 °C": {"log10_of_the_rate_per_s": {"ωB97M-V": -7.1, "PBE0-D3(BJ)": -5.8, "r²SCAN-D4": -5.9, "ωB97M(2)": -6.9, "CCSD(T)": -6.9}, "spread_across_methods_in_powers_of_ten": 1.3, "in_ωB97M-V": {"set_by": "the products' parting", "ΔH_kJ_per_mol": 309, "log10_of_the_prefactor_of_exp(−ΔH/RT)_per_s": 16.9}}}, "species": [{"species": "InH2(NH2)", "name": "amidodihydridoindium", "formula": "H4InN", "spin": "singlet", "starts_relaxed": {"by the learned potential": 24, "by DFT, until clearly higher": 3}, "in_PBE0-D3(BJ)": {"bonds_to_the_centre": [{"ligand": "H", "count": 2, "distances_Å": {"In–H": 1.713}, "bond_order": 0.93, "relaxed_force_constant_N_per_m": 196, "ligand's_intrinsic_charge_e": -0.18}, {"ligand": "NH2", "count": 1, "distances_Å": {"In–N": 2.009}, "bond_order": 1.03, "relaxed_force_constant_N_per_m": 306, "ligand's_intrinsic_charge_e": -0.37}], "angles_degrees": {"H–In–H": [130], "H–In–N": [115]}, "centre's_charge_e": {"intrinsic": 0.73, "Bader": 1.26}, "dipole_moment_D": 0.3, "highest_filled_level_eV": -6.99, "orbital_gap_eV": 5.84, "zero_point_energy_kJ_per_mol": 95.4, "entropy_at_298_K_J_per_mol_K": 282, "strongest_harmonic_infrared_bands_[cm⁻¹,km/mol]": [[143, 184], [356, 37], [542, 253], [693, 77], [1847, 327]], "atoms_Å": "In 0.000 0.000 0.000; H 0.043 -1.490 -0.843; H 1.155 1.263 0.074; N -1.668 0.315 1.074; H -1.846 1.141 1.620; H -2.439 -0.329 1.130"}}, {"species": "InH(NH2)", "name": "amidohydridoindium", "formula": "H3InN", "spin": "doublet", "⟨S²⟩_in_ωB97M-V": 0.754, "starts_relaxed": {"by the learned potential": 24, "by DFT, until clearly higher": 3}, "in_PBE0-D3(BJ)": {"bonds_to_the_centre": [{"ligand": "H", "count": 1, "distances_Å": {"In–H": 1.762}, "bond_order": 0.91, "relaxed_force_constant_N_per_m": 152, "ligand's_intrinsic_charge_e": -0.17}, {"ligand": "NH2", "count": 1, "distances_Å": {"In–N": 2.038}, "bond_order": 1.03, "relaxed_force_constant_N_per_m": 203, "ligand's_intrinsic_charge_e": -0.37}], "angles_degrees": {"H–In–N": [116]}, "centre's_charge_e": {"intrinsic": 0.54, "Bader": 0.88}, "centre's_intrinsic_spin_population": 0.77, "dipole_moment_D": 0.84, "highest_filled_level_eV": -5.59, "orbital_gap_eV": 2.9, "zero_point_energy_kJ_per_mol": 76.0, "entropy_at_298_K_J_per_mol_K": 283, "strongest_harmonic_infrared_bands_[cm⁻¹,km/mol]": [[258, 111], [403, 52], [574, 65], [699, 43], [1614, 250]], "atoms_Å": "In 0.000 0.000 0.000; H -0.810 -0.760 -1.368; N -1.204 0.862 1.401; H -2.146 0.522 1.534; H -0.827 1.163 2.286"}}, {"species": "H", "name": "hydrogen atom", "formula": "H", "smiles": "[H]", "spin": "doublet", "⟨S²⟩_in_ωB97M-V": 0.75}], "run_times": ["search over shapes, conformers and spins, with the learned potential OrbMol-v2, 2 runs (5 to 6 atoms): 21 to 33 s each on 4 vCPUs (AMD EPYC).", "PBE0-D3(BJ) relaxations and vibrations, in the DFT code, 3 runs (1 to 6 atoms): 4 to 151 s each on 4 vCPUs (AMD EPYC, Intel Xeon).", "single points in four functionals, with PBE0's charges and bond orders, in the DFT code, 3 runs (1 to 6 atoms): 7 to 57 s each on 4 vCPUs (AMD EPYC, Intel Xeon).", "PBE0 single points without and with spin–orbit coupling, in the DFT code, 3 runs (1 to 6 atoms): 3 to 19 s each on 4 vCPUs (AMD EPYC).", "CCSD(T) in a triple-zeta basis, and MP2 in a quadruple-zeta one, in the DFT code, 2 runs (5 to 6 atoms): 16 to 24 s each on 8 vCPUs (AMD EPYC).", "CCSD(T) in a triple-zeta basis, and MP2 in a quadruple-zeta one, in the DFT code (1 atoms): 2 s on 4 vCPUs (AMD EPYC).", "PBE0-D3(BJ) single points of the two unrelaxed fragments, in the DFT code (5 atoms): 8 s on 4 vCPUs (AMD EPYC)."]}